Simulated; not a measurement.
{"formula": "LiBiOS", "space_group": "Pca2_1", "property": "band gap", "method": {"name": "HSE06, without phonons or spin–orbit coupling, but for the values that name the coupling", "program": "dft", "known_error": "In our tests on 56 compounds of Tl, Pb or Bi, HSE06 without spin–orbit coupling missed the measured gap by 0.5 eV on average, and was usually too wide."}, "notes": ["HSE06's band edges were sought on its k-mesh, at points where the ground state's bands lie at or near their edges, and where its own levels pointed to a narrower gap. So a place that symmetry doesn't fix is usually taken from those bands, and is only rough.", "The change that spin–orbit coupling makes to the gap is from HSE06 made self-consistent with it.", "The gap with the coupling is the one to compare with measurement.", "In our tests on 16 gaps under 4 eV, HSE06 with the coupling was 0.2 eV narrower than measured on average, and it can be 1 eV narrower in an ionic crystal.", "Coordinates of k are in the reciprocal axes of the conventional cell.", "The remaining notes are on the crystal's structure and ground state.", "The ground state's two gaps alone don't show whether spin–orbit coupling has inverted the bands."], "structure": {"cell": {"a": 5.662, "b": 9.32, "c": 5.615}, "sites": [["Li", "4a", 0.1592, 0.0306, 0], ["Bi", "4a", 0.0105, 0.3025, 0.3362], ["O", "4a", 0.0535, 0.0855, 0.3229], ["S", "4a", 0.0084, 0.6754, 0.3448]], "relaxed_in": "r²SCAN+rVV10", "starting_structure": "a calculated one from the Open Quantum Materials Database"}, "values": {"band_gap_eV": 1.39, "gap_type": "indirect, but nearly direct", "valence_top_at": "near k = (0.48, 0.5, 0.48)", "conduction_bottom_at": "zone-boundary point k = (0.5, 0, 0.5)", "least_direct_gap_eV": 1.41, "least_direct_gap_at": "near k = (0.48, 0.5, 0.48)", "band_gap_with_spin_orbit_eV": 0.78, "gap_type_with_spin_orbit": "indirect", "least_direct_gap_with_spin_orbit_eV": 0.81}, "ground_state": {"method": "r²SCAN+rVV10", "program": "dft", "energy_above_hull_meV_per_atom": 55, "band_gap_eV": 1.16, "band_gap_with_spin_orbit_eV": 0.57, "magnetic_order": "none"}, "run_times": {"this_property": ["HSE06 single point with band energies, 3 runs (16 atoms): from 20 s (18 k-points, bands at 3 k-points) to 52 s (75 k-points, bands at 4 k-points) on 16 vCPUs (Intel Xeon), summing to 1.8 min.", "HSE06+SOC single point with band energies (16 atoms, 32 k-points, bands at 3 k-points): 3.1 min on 32 vCPUs (Intel Xeon).", "Together these used 2.1 vCPU-hours."]}}